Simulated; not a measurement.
{"formula": "Ca3Pd7Si4", "space_group": "C2/m", "property": "surface energy and work function", "of": {"face": "(0 0 1)", "terminations": ["half a plane of Si, with PdSi at 0.80 Å beneath it as cut", "half a plane of Si, with Pd at 0.96 Å beneath it as cut"]}, "method": {"name": "r²SCAN on a slab", "program": "dft", "known_error": "In our r²SCAN tests, work functions were 0.2 eV too low on average and up to 0.7 (37 faces of 16 crystals), and five elements' mean surface energies within 21% of measurement; compounds' are untested."}, "notes": ["The surface stress is rough: in our test on one face of a metal, it went from 0.8 to 1.9 N/m with the mesh and the thickness.", "The cut leaves half of one plane on each side, and a face that ends in a whole plane can have very different values.", "The cut breaks 19.1 Ca–Pd (3.06 to 3.33 Å), 12.8 Pd–Si (2.49 to 2.58 Å), 11.2 Ca–Si (2.96 to 3.11 Å) and 3.2 Pd–Pd (2.78 Å) bonds per nm², for the two new faces together.", "The slab's two sides differ, so its energy and stress are their means, and any pair of numbers is in the order of the terminations.", "The slab is bare and stoichiometric. A learned potential (PET-OMat) chose its cut and starting positions, from which r²SCAN relaxed it, with its middle held. A reconstruction may have been missed, and no other thickness was tried."], "caution": "Some of these results are doubtful; see the notes after them.", "values": {"mean_surface_energy_J_per_m2": 1.18, "work_function_eV": [3.92, 3.54], "mean_tensile_surface_stress_averaged_over_directions_N_per_m": 0.1, "outer_atoms_move_out_from_slab_middle_A": [{"Si": -0.8}, {"Si": -0.41}]}, "structure": {"cell": {"a": 15.56, "b": 4.028, "c": 9.395, "beta": 125.49}, "sites": [["Ca", "2a", 0, 0, 0], ["Ca", "4i", 0.3309, 0, 0.3362], ["Pd", "2c", 0, 0, 0.5], ["Pd", "4i", 0.1702, 0, 0.4193], ["Pd", "4i", 0.3038, 0, 0.958], ["Pd", "4i", 0.4944, 0, 0.7307], ["Si", "4i", 0.1124, 0, 0.8322], ["Si", "4i", 0.3343, 0, 0.7245]], "relaxed_in": "r²SCAN", "starting_structure": "a calculated one from the Alexandria database", "slab": {"atoms": 56, "thickness_A": 15.3, "surface_cell": {"a": 8.06, "b": 8.04, "gamma": 104.5}}}, "ground_state": {"method": "r²SCAN", "program": "dft", "energy_above_hull_meV_per_atom": 42, "magnetic_order": "none"}, "notes_on_the_results": {"notes": ["Relaxing forms new Pd–Si bonds of 2.47 Å in place of severed ones.", "It moves Si atoms by up to 1.4 Å, so the values are of a face that has rearranged, and may no longer end as it was cut.", "Another cut of this face gives 1.21 J/m², as the mean of its two sides.", "Another cut of this face gives 1.26 J/m²."]}, "run_times": {"this_property": ["The learned potential PET-OMat, first guess at the structure, which DFT may not use (14 atoms): 18 s on 4 vCPUs (AMD EPYC).", "The learned potential PET-OMat, screening and relaxations of candidate slabs, 4 runs (at most 112 atoms): from 51 s (1 face) to 7.8 min (14 faces) on 16 vCPUs (AMD EPYC), summing to 11 min.", "r²SCAN relaxation in a fixed cell (70 atoms, 15 k-points, cell with vacuum, 5 steps): 6 s on one H100 GPU.", "r²SCAN relaxation in a fixed cell, 4 runs (cell with vacuum): from 37 s (28 atoms, 45 k-points, 5 steps) to 3.2 min (56 atoms, 25 k-points, 10 steps) on 16 vCPUs, summing to 7.2 min.", "r²SCAN single point, 9 runs: from 26 s (14 atoms, 882 k-points) to 4.7 min (70 atoms, 35 k-points, cell with vacuum) on 16 vCPUs, summing to 19 min.", "Together these used 9.9 vCPU-hours and 6 s of an H100.", "These runs were for 5 cuts of its faces together."]}}